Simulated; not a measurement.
{"formula": "KCd4V3O12", "space_group": "Cc", "property": "orbital make-up of the electronic states", "method": {"name": "r²SCAN, with Löwdin's projections of the states", "program": "our DFT code", "known_error": "In our tests on 61 crystals, our DFT code and VASP agreed within 0.05 eV on a centre and 1 point on a share nine times in ten, but another choice of orbitals often changes a share by 10 to 60% of itself, and typically moves a centre by 0.1 eV, or by 0.3 for an early metal's d and 0.7 for a metal's p."}, "notes": ["Our DFT code projects the states on free atoms' orbitals, made orthogonal by Löwdin's method, and our own script averages over energy, so counts and shares are approximate.", "A shell's centre is the mean energy of the middle 80% of its filled states, over all its element's atoms, and its marks are the means around their 10% and 90% points. Its count includes its share of the bonds, so a formally empty shell has one too.", "What a shell has below the lowest energy that is counted, as in the 2s bands of N, O and F, is left out, so its count can be short.", "In our tests against measurement (in arXiv:1505.05245 and arXiv:2007.11150), r²SCAN put the d states of Zn and Cd 1.6 to 3.2 eV too high.", "Energies are from the valence-band top, and states are counted down to −12 eV, or −17 for K 3p and Cd 4d. A shell may have gaps between its marks, so its centre is a mean and needn't be a level. Weight in a distant band can pull a mark far out, and the centre too.", "The shares of the highest filled and the lowest empty state are means over any states that are degenerate with them. Those within 0.3 eV can differ, since a flatter band nearby can outweigh that state.", "The rest of the states lies in shells that aren't named, such as most elements' outer s, or in no orbital, as between the atoms. At the lowest empty state it is so large that the named shells are a poor description. Most metals' empty p shells aren't projected on, so their neighbours' counts and shares take in part of that weight.", "The remaining notes are on the crystal's structure and ground state.", "In a chromate or an alkali metal's vanadate, the gap in r²SCAN can be too wide, as four were by 15 to 23% in our tests."], "values": {"filled_shells": {"K 3p": {"electrons_per_atom": 6.0, "centre_eV": -11.49, "lower_mark_eV": -11.6, "upper_mark_eV": -11.4}, "Cd 4d": {"electrons_per_atom": 9.9, "centre_eV": -6.32, "lower_mark_eV": -6.9, "upper_mark_eV": -4.5}, "V 3d": {"electrons_per_atom": 2.9, "centre_eV": -3.11, "lower_mark_eV": -4.6, "upper_mark_eV": -1.8}, "O 2p": {"electrons_per_atom": 5.0, "centre_eV": -2.18, "lower_mark_eV": -4.6, "upper_mark_eV": -0.5}}, "shares_within_0.3_eV_of_the_valence_band_top_percent": {"O 2p": 89, "Cd 4d": 8, "V 3d": 1, "the rest": 2}, "shares_within_0.3_eV_of_the_conduction_band_bottom_percent": {"V 3d": 49, "O 2p": 14, "the rest": 37}, "shares_of_the_highest_filled_state_percent": {"O 2p": 89, "Cd 4d": 9, "the rest": 1}, "shares_of_the_lowest_empty_state_percent": {"V 3d": 32, "O 2p": 12, "the rest": 56}}, "structure": {"cell": {"a": 12.958, "b": 13.515, "c": 7.068, "beta": 115.24}, "sites": [["K", "4a", 0.0006, 0.0335, -0.0001], ["Cd", "4a", 0.0035, 0.2655, 0.5068], ["Cd", "4a", 0.2229, 0.1611, 0.3956], ["Cd", "4a", 0.2795, 0.342, 0.0991], ["Cd", "4a", 0.4809, 0.006, 0.7883], ["V", "4a", 0.0011, 0.2972, 1.0001], ["V", "4a", 0.2378, 0.1085, 0.8866], ["V", "4a", 0.2672, 0.3881, 0.611], ["O", "4a", 0.0463, 0.2252, 0.2184], ["O", "4a", 0.0963, 0.3793, 0.9769], ["O", "4a", 0.1209, 0.3987, 0.5377], ["O", "4a", 0.1632, 0.1665, 0.6511], ["O", "4a", 0.1739, 0.0011, 0.3751], ["O", "4a", 0.2212, 0.1769, 0.0721], ["O", "4a", 0.2888, 0.321, 0.4272], ["O", "4a", 0.3297, 0.4992, 0.6266], ["O", "4a", 0.3411, 0.3285, 0.8475], ["O", "4a", 0.3862, 0.0908, 0.959], ["O", "4a", 0.4054, 0.1177, 0.5201], ["O", "4a", 0.4571, 0.2748, 0.2806]], "relaxed_in": "r²SCAN", "starting_structure": "a calculated one from the Materials Project"}, "ground_state": {"method": "r²SCAN", "program": "our DFT code", "energy_above_hull_meV_per_atom": 0, "magnetic_order": "none"}, "notes_on_the_results": {"notes": ["The highest energy at which K 3p holds most of the states is −11.33 eV, and the next band begins 4.20 eV above that."]}, "run_times": {"this_property": ["Our DFT code, r²SCAN single point with density of states (40 atoms, 36 k-points, 441-point k-mesh for the density of states): 5.7 min on 16 vCPUs (AMD EPYC)."]}}